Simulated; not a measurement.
{"formula": "Y2NiIr4P3", "space_group": "P-4m2", "property": "Mössbauer parameters", "of": {"nucleus": "193Ir"}, "method": {"name": "r²SCAN", "program": "dft", "known_error": "These runs use the DFT code's usual PAW data, as the ground state did."}, "notes": ["The hyperfine field rests on the calculated magnetic order, leaves out its orbital and dipolar parts, which can be as large, and isn't given as a value. It has hardly been tested at this nucleus, and may be several times off.", "Spin–orbit coupling is left out, which can move the gradients at and beside Ir. In our tests it moved some heavy elements' by next to nothing, and Bi's in Bi₂Se₃ by over half.", "The gradients are those of the magnetic state, whose order, uneven filling of the orbitals or slight distortion can give a site a gradient or an asymmetry that the structure's symmetry forbids."], "caution": "The crystal's structure or ground state is in some doubt; see the notes after the results.", "structure": {"cell": {"a": 4.041, "c": 9.731}, "sites": [["Y", "2g", 0, 0.5, 0.2432], ["Ni", "1a", 0, 0, 0], ["Ir", "1c", 0.5, 0.5, 0.5], ["Ir", "1d", 0, 0, 0.5], ["Ir", "2g", 0, 0.5, 0.8705], ["P", "1b", 0.5, 0.5, 0], ["P", "2g", 0, 0.5, 0.6391]], "relaxed_in": "r²SCAN", "starting_structure": "a calculated one from the Alexandria database"}, "values": {"sites": {"Ir1": {"isomer_shift_mm_per_s": -0.8, "quadrupole_splitting_mm_per_s": -1.59, "Vzz_1e21_V_per_m2": -10.3, "asymmetry": 0, "Vzz_axis": "along c", "contact_hyperfine_field_T": null}, "Ir2": {"isomer_shift_mm_per_s": -0.84, "quadrupole_splitting_mm_per_s": -0.92, "Vzz_1e21_V_per_m2": -5.95, "asymmetry": 0, "Vzz_axis": "along c", "contact_hyperfine_field_T": null}, "Ir3": {"isomer_shift_mm_per_s": 0.99, "quadrupole_splitting_mm_per_s": 2.99, "Vzz_1e21_V_per_m2": 18.4, "asymmetry": 0.57, "Vzz_axis": "at right angles to c", "contact_hyperfine_field_T": null}}, "mean_isomer_shift_mm_per_s": 0.09}, "ground_state": {"method": "r²SCAN", "program": "dft", "energy_above_hull_meV_per_atom": 39, "magnetic_order": "antiferromagnetic", "kind_of_order_is_decided_in_this_method": false}, "notes_on_the_results": {"notes": ["The parameters are for atoms at rest. Velocities are for the γ ray of 73 keV. The splitting has the sign of eQVzz, for the ground level's tabulated quadrupole moment Q of +751 mb (Stone, IAEA, INDC(NDS)-0833, 2021). A site's number counts its element's sites in the structure's order.", "At Ir1 the calculation gives a contact hyperfine field of zero.", "At Ir2 the calculation gives a contact hyperfine field of zero.", "At Ir3 the calculation gives a contact hyperfine field of size 2.5 T.", "By Löwdin's projections in the DFT code, Ir1's d orbitals hold 8.08 electrons, and dxy + dx²−y² − (dxz + dyz)/2 − dz² is −0.20, with z along the axis of Vzz; Ir2's d orbitals hold 8.08 electrons, and dxy + dx²−y² − (dxz + dyz)/2 − dz² is −0.17, with z along the axis of Vzz; Ir3's d orbitals hold 8.10 electrons, and dxy + dx²−y² − (dxz + dyz)/2 − dz² is −0.07, with z along the axis of Vzz. These counts move charge from anions to cations, so they compare only between sites with like neighbours, and to about 0.03 electron. A positive imbalance makes Vzz more positive, but uneven p orbitals, which aren't counted, often outweigh it.", "The isomer shift is against Ir metal, from the density at the nucleus by a straight line that is fitted to the measured shifts of 7 sites. So few sites make the known error itself unsure, and five of them are complex ions, which we calculated in salts of our own choice.", "The remaining notes are on the crystal's structure and ground state.", "The magnetic order is undecided, since the lowest states are too close to rank with confidence. DFT often gives a metal weak moments that the real one lacks, so this one's may not be real.", "We don't give the band gap with spin–orbit coupling, which is in doubt."]}, "run_times": {"this_property": ["r²SCAN single point with electric field gradients (20 atoms, 576 k-points, spin-polarised): 7.6 min on 16 vCPUs (Intel Xeon).", "r²SCAN single point with electric field gradients on a coarser k-mesh as a check (20 atoms, 288 k-points, spin-polarised): 7.0 min on 4 vCPUs (Intel Xeon).", "r²SCAN single point (20 atoms, 288 k-points, spin-polarised): 48 s on 16 vCPUs (AMD EPYC).", "Together these used 2.7 vCPU-hours."]}}